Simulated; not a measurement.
{"formula": "Ca3MgS4", "space_group": "P4/mmm", "property": "phonon spectrum", "method": {"name": "harmonic phonons by finite displacements in r²SCAN", "program": "The DFT code for the forces and phonopy 4.13 for the interpolation, with our own scripts for the force constants and sums", "known_error": "In our tests of r²SCAN on insulators without moments, the highest optical frequency at Γ, without any longitudinal shift, was typically 1.3% from the measured one (91 crystals) and the entropy at 298 K 1.2% (62), with nine in ten within about 6 and 4%, but one soft polar mode was 30% too low."}, "notes": ["The force constants are from frozen waves at 12 distinct wavevectors, on a superlattice that is at least 15 Å across.", "The LO–TO splitting is from Born charges and ε∞ found by perturbation theory with r²SCAN.", "The optical frequencies at Γ are without the shift of the longitudinal modes.", "The sums over the modes are given whether or not the crystal survives to each temperature, and leave out anharmonicity and thermal expansion.", "An instability between the calculated wavevectors could be missed, as could a weak one to a uniform strain.", "The Debye temperature is that of a Debye spectrum with the same mean frequency, and can lie far from the usual one, which rests on the sound waves.", "The dispersion's lines are in the reciprocal axes of the conventional cell, and run from Γ up to the wave that doubles the primitive cell. A point with * is interpolated, which is least sure for the lowest branches, and can make a real mode imaginary. At ζ = 0 the longitudinal modes have their shift for that direction.", "The remaining notes are on the crystal's structure and ground state.", "The gap in r²SCAN is typically 20 to 30% too narrow, by our tests."], "structure": {"cell": {"a": 3.965, "c": 11.123}, "sites": [["Ca", "1a", 0, 0, 0], ["Ca", "2h", 0.5, 0.5, 0.2559], ["Mg", "1b", 0, 0, 0.5], ["S", "1c", 0.5, 0.5, 0], ["S", "1d", 0.5, 0.5, 0.5], ["S", "2g", 0, 0, 0.2608]], "relaxed_in": "r²SCAN", "starting_structure": "a calculated one from the Alexandria database"}, "values": {"has_imaginary_modes": false, "highest_frequency_cm-1": 389, "optical_frequencies_at_gamma_cm-1": [46, 46, 91, 91, 100, 100, 130, 130, 177, 186, 195, 207, 256, 256, 262, 262, 264, 264, 274, 286, 339], "highest_longitudinal_frequency_at_gamma_cm-1": 389, "frequencies_at_zone_boundary_cm-1": {"Z": [45, 45, 55, 55, 56, 56, 104, 106, 114, 114, 127, 127, 210, 217, 241, 256, 256, 263, 263, 263, 263, 267, 328, 385], "M": [62, 62, 121, 127, 129, 129, 163, 163, 177, 177, 190, 197, 197, 199, 212, 218, 231, 270, 270, 278, 278, 282, 282, 315], "A": [62, 62, 140, 140, 144, 148, 148, 155, 166, 173, 183, 183, 196, 196, 203, 220, 246, 269, 269, 280, 280, 280, 280, 318], "X": [82, 100, 134, 134, 139, 169, 172, 174, 176, 179, 210, 216, 219, 220, 223, 226, 227, 256, 272, 287, 295, 295, 300, 322], "R": [82, 100, 124, 150, 153, 157, 168, 175, 176, 178, 201, 216, 224, 226, 226, 228, 249, 255, 257, 269, 278, 301, 306, 333]}, "dispersion_cm-1": {"(ζ, 0, 0)": {"ζ = 0": [0, 0, 0, 46, 91, 91, 97, 100, 115, 130, 144, 177, 186, 195, 207, 256, 261, 262, 262, 264, 274, 286, 339, 363], "ζ = 1/8*": [40, 47, 53, 70, 103, 108, 112, 117, 132, 133, 152, 177, 192, 198, 208, 248, 253, 257, 259, 260, 287, 297, 341, 360], "ζ = 1/4": [67, 78, 84, 123, 124, 131, 142, 147, 148, 153, 174, 192, 207, 211, 218, 235, 243, 249, 250, 255, 295, 308, 341, 347], "ζ = 3/8*": [78, 97, 111, 133, 152, 152, 160, 166, 170, 170, 190, 209, 225, 227, 233, 234, 236, 237, 250, 258, 296, 306, 325, 332], "ζ = 1/2": [82, 100, 134, 134, 139, 169, 172, 174, 176, 179, 210, 216, 219, 220, 223, 226, 227, 256, 272, 287, 295, 295, 300, 322]}, "(ζ, ζ, 0)": {"ζ = 0": [0, 0, 0, 46, 91, 91, 97, 100, 115, 130, 144, 177, 186, 195, 207, 256, 261, 262, 262, 264, 274, 286, 339, 363], "ζ = 1/8*": [55, 56, 59, 93, 108, 118, 128, 130, 138, 145, 160, 176, 196, 201, 209, 238, 248, 260, 266, 268, 287, 298, 339, 348], "ζ = 1/4": [56, 94, 97, 106, 136, 149, 156, 156, 172, 173, 189, 206, 207, 217, 222, 234, 238, 264, 271, 274, 278, 282, 297, 326], "ζ = 3/8*": [55, 93, 116, 121, 138, 155, 157, 167, 170, 174, 193, 203, 204, 218, 219, 238, 240, 264, 268, 268, 272, 276, 279, 317], "ζ = 1/2": [62, 62, 121, 127, 129, 129, 163, 163, 177, 177, 190, 197, 197, 199, 212, 218, 231, 270, 270, 278, 278, 282, 282, 315]}, "(0, 0, ζ)": {"ζ = 0": [0, 0, 0, 46, 46, 91, 91, 100, 100, 130, 130, 179, 186, 196, 256, 256, 262, 262, 264, 264, 264, 286, 301, 389], "ζ = 1/8*": [14, 14, 27, 46, 46, 86, 86, 104, 104, 130, 130, 167, 189, 203, 256, 256, 263, 263, 263, 264, 264, 279, 308, 388], "ζ = 1/4*": [29, 29, 46, 46, 54, 77, 77, 109, 109, 129, 129, 149, 196, 212, 256, 256, 256, 263, 263, 264, 264, 271, 318, 387], "ζ = 3/8*": [41, 41, 47, 47, 67, 67, 80, 113, 113, 128, 128, 128, 204, 217, 246, 256, 256, 263, 263, 264, 264, 268, 325, 386], "ζ = 1/2": [45, 45, 55, 55, 56, 56, 104, 106, 114, 114, 127, 127, 210, 217, 241, 256, 256, 263, 263, 263, 263, 267, 328, 385]}}, "density_of_states": {"bin_width_cm-1": 20, "percent_of_modes": [0, 0, 2, 4, 5, 4, 8, 10, 11, 5, 9, 10, 10, 11, 5, 2, 3, 1, 1, 0]}, "mean_frequency_cm-1": 200, "mean_frequency_by_element_cm-1": {"Ca": 197, "Mg": 153, "S": 214}, "debye_temperature_of_the_mean_frequency_K": 384, "widest_gap_cm-1": 0, "zero_point_energy_meV_per_atom": 37.2, "vibrational_free_energy_meV_per_atom": {"50 K": 37, "100 K": 34, "200 K": 20, "298 K": -6, "600 K": -125, "1000 K": -342}, "vibrational_entropy_J_per_K_mol_atoms": {"50 K": 1.9, "100 K": 8.0, "200 K": 20.1, "298 K": 28.9, "600 K": 45.5, "1000 K": 58.1}, "isochoric_heat_capacity_J_per_K_mol_atoms": {"50 K": 4.7, "100 K": 13.4, "200 K": 20.8, "298 K": 22.9, "600 K": 24.4, "1000 K": 24.8}, "isochoric_specific_heat_at_298_K_J_per_g_K": 0.672, "mean_on_site_force_constant_N_per_m": {"Ca": 101, "Mg": 41, "S": 96}, "rms_displacement_along_one_axis_at_298_K_Å": {"Ca": 0.087, "Mg": 0.168, "S": 0.096}, "rms_displacement_along_one_axis_at_0_K_Å": {"Ca": 0.049, "Mg": 0.077, "S": 0.054}, "rms_displacement_by_axis_at_298_K_Å": {"Ca": {"c": 0.089, "perpendicular to c": 0.085}, "Mg": {"c": 0.099, "perpendicular to c": 0.193}, "S": {"c": 0.088, "perpendicular to c": 0.099}}}, "ground_state": {"method": "r²SCAN", "program": "dft", "energy_above_hull_meV_per_atom": 42, "magnetic_order": "none"}, "notes_on_the_results": {"notes": ["The zone's boundary is listed only where a wave doubles the cell. The softest mode there has 87% of its kinetic energy on Mg and 11% on S, and moves the atoms mostly perpendicular to c. Mg moves furthest.", "The spectrum has no gap wider than 6 cm⁻¹."]}, "run_times": {"this_property": ["r²SCAN single point, 15 runs (8 atoms, 128 k-points): 8 to 18 s each on 4 vCPUs (AMD EPYC), summing to 4.1 min.", "r²SCAN single point, 41 runs: from 7 s (16 atoms, 64 k-points) to 22 s (32 atoms, 32 k-points) on 16 vCPUs (AMD EPYC), summing to 9.4 min.", "r²SCAN DFPT permittivity and Born charges with their ground state (8 atoms, 100 k-points, further k-points of its own for the field's response): 11 s on 16 vCPUs (AMD EPYC).", "phonopy, phonon spectrum and thermal properties from given force constants (8 atoms): 2 s on 4 vCPUs (AMD EPYC).", "phonopy, phonon density of states from given force constants (8 atoms): 2 s on 4 vCPUs (AMD EPYC).", "phonopy, phonon dispersion from given force constants (8 atoms): 2 s on 4 vCPUs (AMD EPYC).", "Together these used 2.8 vCPU-hours."]}}